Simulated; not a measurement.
{"step": "CH3OH* → CH3O* + H*", "face": "NiAl(100)", "about": "Part of a network of reactions for the thermal atomic layer deposition of NiAl on itself. The slab was cut from the crystal at rev-vdW-DF2's lattice (a = 2.881 Å), and is 8.6 Å thick, with its lowest 57% of atoms held and Al outermost. In rev-vdW-DF2 its surface energy is 26% above that of the lowest face that was tried, (110), at chemical potentials midway between those of the film's equilibria with its two neighbouring solids. In rev-vdW-DF2's tests of this slab with Cl, CO and an adatom, a finer k-mesh than the energies' moved an energy of adsorption by up to 0.02 eV (1.4%), a wider cell (where the site was the same) by 0.007 eV (0.4%), and more held layers by 0.03 eV (1.9%), where the percentages are of those energies' mean size.", "method": "Plane-wave PAW DFT in our DFT code. rev-vdW-DF2 made the structures and vibrations, from starts that learned potentials proposed, and r²SCAN+rVV10, optB88-vdW and RPBE are single points on those structures. optB88-vdW is close kin to rev-vdW-DF2, so their agreement shows little, and RPBE has no dispersion, so it binds large fragments too weakly. A star marks what is adsorbed. Each fragment is alone in its cell on a clean face, where a film that grows is crowded and rough. Energies are electronic, with no zero-point energy unless they say so. The slab is Al48Ni36, with its lowest 48 atoms held, in a cell of 1.00 nm² by 25 Å, with a dipole correction. Its k-mesh is 2×2 shifted for structures and 3×3 shifted for energies, which are extrapolated from a Gaussian smearing of 0.2 eV. Each energy had a search for lower electronic states. rev-vdW-DF2's also tested for a magnet, and the other methods have spin only where it found one. Wavenumbers are with the slab held still, so by the reduced mass the stretch of a bond to one of its atoms is too low, by up to about half where that atom is much the lighter. Reactants and products are each at their lowest found, and apart, from runs that aren't among those timed here. Free molecules and solids were relaxed in rev-vdW-DF2 too, in cells and meshes of their own, and each method has one cutoff for them and the slab. Atoms count as bonded within 1.22 times the sum of their covalent radii plus 0.1 Å, and hollows of different stacking aren't told apart.", "search": "The learned potential PET-MAD began 18 scans and 40 guesses with the bonds half made, and refined the lowest, which it also tried at 24 other places. Another learned potential climbed from 32 copies of the lowest tops. DFT tried 2 of the lowest paths, and a lower one may exist. Moves between sites and conformers are taken to be faster than the step. One calculator jumped between all these structures, which is the likely cause of any warning on its trajectory's energy.", "known_errors": ["Against 15 barriers of small molecules on Ru, Rh, Ir and NiAl, derived from measurements (three are those of functionals that match molecular beams, one of them RPBE), the mean absolute error was 0.41 eV (46% of the mean size) in rev-vdW-DF2, 0.50 (55%) in r²SCAN+rVV10, 0.35 (39%) in optB88-vdW and 0.16 (18%) in RPBE. On average rev-vdW-DF2 put the 7 from the gas 0.56 eV (77%) too low, the 5 splittings on the surface 0.29 eV (31%) too low and the 3 recombinations 0.28 eV (22%) too high. In rev-vdW-DF2, 29 differences between them of over 0.2 eV (0.87 on average) were 58% off, and 86% had the right sign. So rev-vdW-DF2 missed our pass mark (0.2 eV and 25%, with differences under 50% off and 85% right in sign). RPBE met it. Trends between faces are barely tested. No measured case had a halogen, a precursor or a large ligand, or was on Mo or a silicide.", "A random 162 steps were searched again on PET-MAD alone, about three times as hard and from another seed. In rev-vdW-DF2 its top was over 0.1 eV lower (about 14% of a typical barrier) in 24, and that much higher in 11. Only 10 of the lower ones were converged saddles that lead to the products, and those were at most 0.5 eV lower.", "As a test of the program alone, VASP made r²SCAN+rVV10 single points on the same structures for 1099 steps of smaller fragments without spin. Its barriers differed from our DFT code's by a mean 0.004 eV (0.6% of their mean size), and by at most 0.03."], "outcome": "The top is a saddle that was converged on DFT's forces, with a negative curvature along its mode. DFT relaxations from its two sides gave the structures before and after it. Those could stop at 0.05 eV/Å, so either may be a shelf and no true minimum.", "top_above_the_reactants_eV": {"rev-vdW-DF2": 0.25, "r²SCAN+rVV10": 0.33, "optB88-vdW": 0.22, "RPBE": 0.31, "range": "0.11 eV, 40% of their mean size (0.11 eV without RPBE)"}, "top_above_the_free_molecule_eV": {"rev-vdW-DF2": -0.79, "r²SCAN+rVV10": -0.83, "optB88-vdW": -0.84, "RPBE": -0.21, "range": "0.63 eV, 94% of their mean size (0.05 eV without RPBE)", "signs": "agree"}, "reaction_energy_eV": {"rev-vdW-DF2": -1.49, "r²SCAN+rVV10": -1.54, "optB88-vdW": -1.62, "RPBE": -1.35, "range": "0.27 eV, 18% of their mean size (0.13 eV without RPBE)", "signs": "agree"}, "rates": {"about": "By transition-state theory, at kT/h over the highest in free energy of the top and the two sides, with no tunnelling, diffusion or count of equivalent paths. Where two fragments meet, a constant is per site, and is to be multiplied by both coverages. The adsorbate's atoms vibrate harmonically on a rigid slab, with imaginary modes and those under 50 cm⁻¹ raised to that, which understates the entropy of what is loosely bound.", "°C": [200, 300, 400], "forward": {"rev-vdW-DF2_zero_point_change_to_the_top_eV": -0.18, "rev-vdW-DF2_prefactor_over_the_top_at_300_°C_per_s": "4.9e+12", "log10_rate_constant_per_s": {"rev-vdW-DF2": [12.0, 12.1, 12.3], "r²SCAN+rVV10": [11.1, 11.4, 11.6], "optB88-vdW": [12.2, 12.4, 12.5], "RPBE": [11.2, 11.5, 11.8], "range": [1.1, 1.0, 0.9], "range_without_RPBE": [1.1, 1.0, 0.9]}}, "backward": {"rev-vdW-DF2_zero_point_change_to_the_top_eV": -0.05, "rev-vdW-DF2_prefactor_over_the_top_at_300_°C_per_s": "1.4e+13", "log10_rate_constant_per_s": {"rev-vdW-DF2": [-4.8, -1.6, 0.6], "r²SCAN+rVV10": [-6.2, -2.8, -0.4], "optB88-vdW": [-5.9, -2.6, -0.2], "RPBE": [-4.0, -1.0, 1.1], "range": [2.2, 1.8, 1.5], "range_without_RPBE": [1.4, 1.2, 1.0]}}, "from_the_gas": {"about": "Of an ideal gas that is trapped at every collision, and then either leaves or takes this step, on 15 sites a nm².", "collisions_per_site_and_s_at_10_Pa": [14000.0, 13000.0, 12000.0], "log10_chance_per_collision": {"rev-vdW-DF2": [0.0, 0.0, 0.0], "r²SCAN+rVV10": [0.0, 0.0, 0.0], "optB88-vdW": [0.0, 0.0, 0.0], "RPBE": [-0.3, -0.7, -0.9], "range": [0.3, 0.7, 0.9], "range_without_RPBE": [0.0, 0.0, 0.0]}}}, "in_rev-vdW-DF2": {"apart": {"CH3OH*": "O to 1 Al", "CH3O*": "O to 2 Al", "H*": "H to 1 Al"}, "along_the_path": {"before": {"eV_against_the_top_on_the_structures_mesh": -0.27, "parting_O5–H6_Å": 0.99, "bonded": "O to 1 Al"}, "top": {"eV_against_the_top_on_the_structures_mesh": 0.0, "parting_O5–H6_Å": 1.28, "bonded": "O to 1 Al; H to 1 Al"}, "after": {"eV_against_the_top_on_the_structures_mesh": -1.68, "parting_O5–H6_Å": 4.35, "bonded": "O to 2 Al; H to 1 Al"}}, "at_the_top": {"bonds_to_the_slab_Å": {"O5–Al(s)": [1.85], "H6–Al(s)": [1.94]}, "own_bonds_Å": {"C1–H2": 1.1, "C1–H3": 1.1, "C1–H4": 1.1, "C1–O5": 1.44}, "bader_charge_e": -0.79, "bader_charges_e": {"C1": 0.45, "H2": 0.01, "H3": 0.01, "H4": 0.03, "O5": -1.23, "H6": -0.07}, "work_function_eV": {"clean": 4.22, "with_it": 3.95}, "largest_move_of_a_slab_atom_Å": 0.17, "wavenumbers_cm-1": "1320i 69 89 106 182 249 407 744 989 1084 1136 1176 1409 1425 1442 2906 2980 3014", "structure_Å": "C1 0.00 0.00 2.91; H2 -0.93 -0.56 2.73; H3 -0.23 1.08 2.93; H4 0.44 -0.30 3.88; O5 0.95 -0.28 1.87; H6 1.66 0.76 1.63; Al(s) 0.59 -0.56 0.07; Al(s) 2.23 1.89 0.16"}}, "notes": ["No barrier was sought between the gas and its adsorbed state."], "run_times": ["a search for a fragment's poses with the learned potential PET-MAD (90 atoms): 236 s on 16 vCPUs (AMD EPYC).", "a search for a step's saddles with the learned potential PET-MAD (90 atoms): 1,574 s on 16 vCPUs (Intel Xeon).", "rev-vdW-DF2 search for a saddle and its ends in our DFT code, with the learned potential PET-MAD choosing the steps (90 atoms): 641 s on 16 vCPUs (AMD EPYC).", "rev-vdW-DF2 relaxation of a slab in our DFT code (84 atoms): 53 s on 16 vCPUs (Intel Xeon).", "rev-vdW-DF2 single point on a slab in our DFT code, with a search for lower electronic states, 3 runs (84 to 90 atoms): 25 to 516 s each on 16 vCPUs (AMD EPYC, Intel Xeon).", "r²SCAN+rVV10 single point on a slab in our DFT code, with a search for lower electronic states, 2 runs (84 to 90 atoms): 120 to 214 s each on 16 vCPUs (AMD EPYC, Intel Xeon).", "optB88-vdW single point on a slab in our DFT code, with a search for lower electronic states, 2 runs (84 to 90 atoms): 37 to 77 s each on 16 vCPUs (AMD EPYC, Intel Xeon).", "RPBE single point on a slab in our DFT code, with a search for lower electronic states, 2 runs (84 to 90 atoms): 58 to 67 s each on 16 vCPUs (Intel Xeon).", "searches for saddles and their ends with a learned potential, and not DFT (90 atoms): 6 s on one shared H100.", "rev-vdW-DF2 force constants of an adsorbate by finite differences in our DFT code (90 atoms): 593 s on 16 vCPUs (AMD EPYC)."]}